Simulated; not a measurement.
{"formula": "Cs3Mo6O2(PO4)2(P2O7)4", "space_group": "P-1", "property": "Bader charges", "method": {"name": "r²SCAN+U (U = 2.7 eV on Mo), with Bader's analysis of the density", "program": "our DFT code", "known_error": "In our tests on over 100 crystals, our DFT code's and VASP's mean charges of an element differed by 0.01 e in the median, and by about 0.3 e at most, in perchlorates, where our DFT code's match a calculation with all the electrons."}, "notes": ["Sites are numbered by element in the order of the structure's list, and are given only where an element's atoms differ by 0.05 e or more.", "A Bader charge is not an oxidation state: in a salt it's usually smaller, and in an alloy it also counts how the atoms share the space.", "Our own script averages the atoms' charges, and gives any maximum of the density on a bond between two like atoms of a non-metal or metalloid to those atoms.", "Electrons between the atoms, as in an electride, count as an atom's unless the density has a maximum there.", "The remaining notes are on the crystal's structure and ground state.", "r²SCAN+U can choose the wrong magnetic order, or give one to a crystal that really has none."], "caution": "The crystal's structure or ground state is in some doubt; see the notes after the results.", "structure": {"cell": {"a": 6.473, "b": 9.554, "c": 14.324, "alpha": 89.86, "beta": 91.44, "gamma": 105.96}, "sites": [["Cs", "1a", 0, 0, 0], ["Cs", "2i", 0.0381, 0.3752, 0.2842], ["Mo", "2i", 0.2648, 0.3351, 0.6126], ["Mo", "2i", 0.2832, 0.3697, 0.8639], ["Mo", "2i", 0.3794, 0.0407, 0.2499], ["P", "2i", 0.157, 0.0461, 0.7467], ["P", "2i", 0.2598, 0.7171, 0.1129], ["P", "2i", 0.286, 0.7648, 0.4105], ["P", "2i", 0.4883, 0.7195, 0.9388], ["P", "2i", 0.4945, 0.7032, 0.5753], ["O", "2i", 0.0237, 0.6326, 0.1033], ["O", "2i", 0.0539, 0.674, 0.4127], ["O", "2i", 0.071, 0.0558, 0.2447], ["O", "2i", 0.175, 0.128, 0.6535], ["O", "2i", 0.2129, 0.1489, 0.8313], ["O", "2i", 0.2572, 0.3947, 0.7352], ["O", "2i", 0.2888, 0.8509, 0.1716], ["O", "2i", 0.2952, 0.2848, 0.4753], ["O", "2i", 0.3021, 0.9436, 0.7474], ["O", "2i", 0.3224, 0.9144, 0.3685], ["O", "2i", 0.3354, 0.3178, 0.0019], ["O", "2i", 0.3362, 0.7743, 0.0101], ["O", "2i", 0.3472, 0.5491, 0.573], ["O", "2i", 0.3456, 0.5921, 0.8853], ["O", "2i", 0.3667, 0.7983, 0.5181], ["O", "2i", 0.3914, 0.6145, 0.1439], ["O", "2i", 0.4172, 0.6699, 0.3697], ["O", "2i", 0.4191, 0.1505, 0.1218], ["O", "2i", 0.4653, 0.237, 0.3268]], "relaxed_in": "r²SCAN+U (U = 2.7 eV on Mo)", "starting_structure": "a measured one from the Crystallography Open Database"}, "values": {"mean_charges_e": {"Cs": 0.93, "Mo": 2.43, "P": 3.89, "O": -1.48}, "charges_of_unlike_sites_e": {"Mo1": 2.53, "Mo2": 2.44, "Mo3": 2.33, "O1": -1.49, "O2": -1.5, "O3": -1.48, "O4": -1.45, "O5": -1.51, "O6": -1.02, "O7": -1.53, "O8": -1.47, "O9": -1.48, "O10": -1.49, "O11": -1.5, "O12": -1.6, "O13": -1.5, "O14": -1.51, "O15": -1.59, "O16": -1.49, "O17": -1.5, "O18": -1.52, "O19": -1.52}, "mean_basin_volumes_Å3": {"Cs": 36.7, "Mo": 11.0, "P": 2.8, "O": 16.1}}, "ground_state": {"method": "r²SCAN+U", "program": "our DFT code", "energy_above_hull_meV_per_atom": 0, "magnetic_order": "ferromagnetic", "kind_of_order_is_decided_in_this_method": false}, "notes_on_the_results": {"notes": ["The basins leave out 4% of the cell, where the density is under 0.001 electrons per bohr³.", "The remaining notes are on the crystal's structure and ground state.", "The magnetic order is undecided, since the lowest states are too close to rank with confidence.", "The ground state's Fermi level lies about 0.2 eV below a gap of about 0.6 eV, with 1 hole between them for every 57 atoms.", "The crystal comes out as a metal with its U, which suits insulators: a U favours moments, and an order of charges or orbitals that would open a gap can be missed."]}, "run_times": {"this_property": ["Our DFT code, r²SCAN+U single point with Bader charges (57 atoms, 120 k-points, spin-polarised): 4.1 min on 32 vCPUs (AMD EPYC)."]}}